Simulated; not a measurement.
{"formula": "Bi2OSF2", "space_group": "Pmc2_1", "property": "refractive index and optical absorption", "method": {"name": "r²SCAN with spin–orbit coupling, by independent particles, with the shift that would give HSE06's gap without the coupling, and without excitons, local fields or phonons", "program": "dft", "known_error": "In our tests it missed 15 measured gaps of compounds of Tl, Pb or Bi by 0.4 eV on average, mostly too low, and eight refractive indices were 4% too high."}, "notes": ["Each transition is smeared by 0.1 eV, which limits how well an onset is placed.", "The remaining notes are on the crystal's structure and ground state.", "Without spin–orbit coupling, the gap in r²SCAN+rVV10 of a compound of Pb, Bi or Po can be far wider than the real one, as it is in PbTe and Bi₂Te₃.", "With spin–orbit coupling a gap in r²SCAN+rVV10 is usually too narrow, so it needn't be nearer the real one than the gap without."], "structure": {"cell": {"a": 3.779, "b": 7.599, "c": 7.126}, "sites": [["Bi", "2a", 0, 0.1112, 0], ["Bi", "2b", 0.5, 0.3586, 0.3828], ["O", "2a", 0, 0.2002, 0.2902], ["S", "2b", 0.5, 0.1066, 0.6351], ["F", "2a", 0, 0.4381, 0.5828], ["F", "2b", 0.5, 0.3099, 0.0311]], "relaxed_in": "r²SCAN+rVV10", "starting_structure": "a calculated one from the Alexandria database"}, "values": {"refractive_index_at_long_wavelengths": 2.52, "electronic_permittivity": 6.37, "refractive_index_at_589_nm": 2.7, "refractive_index_at_589_nm_by_polarisation": {"along a": 2.82, "along b": 2.58, "along c": 2.7}, "birefringence_at_long_wavelengths": 0.192, "birefringence_at_589_nm": 0.246, "abbe_number": 10, "onset_of_direct_absorption_at_1_per_μm_eV": 2.95, "onset_above_band_gap_eV": 0.09, "onset_of_direct_absorption_at_10_per_μm_eV": 3.49, "direct_absorption_at_589_nm_per_μm": 0, "efficiency_of_an_ideal_solar_cell_0.5_μm_thick_by_direct_absorption_percent": 5.0}, "ground_state": {"method": "r²SCAN+rVV10", "program": "dft", "energy_above_hull_meV_per_atom": 64, "magnetic_order": "none"}, "notes_on_the_results": {"notes": ["Every transition is moved up by 0.53 eV, which without the coupling would make the least direct gap 3.38 eV, as in HSE06. The coupling narrows r²SCAN's least direct gap by 0.47 eV, to 2.38 eV, which the shift makes 2.91 eV. It narrows r²SCAN's band gap by 0.52 eV, and the same change turns the 3.37 eV in HSE06 into 2.85 eV.", "Some polarisation reaches 1 per μm at 2.91 eV, and at 3.02 eV all of them do, a spread of 0.11 eV. By axis, it is first reached at 3.02 eV along a, 2.91 eV along b and 2.93 eV along c.", "Up to 10 eV, the mean ε₂, smoothed by 0.1 eV, has a peak of 9.4 at 5.1 eV.", "Sunlight (AM1.5G) offers 2.7 mA/cm² above the band gap of 2.85 eV, of which a film 500 nm thick on a mirror, with no reflection at its front, absorbs 2.1 by direct transitions. With only the radiative loss of a perfect absorber with that gap, a film's efficiency would be 5.0%.", "Without the coupling, by the same functional and shift, absorption would reach 1 per μm at 3.39 eV, which is 0.02 eV above its band gap of 3.37 eV; the spread between polarisations would be 0.17 eV; the index at 589 nm would be 2.58; the Abbe number would be 15.0; a film's efficiency would be 1.6%."]}, "run_times": {"this_property": ["r²SCAN single point, 2 runs (12 atoms): 12 s (54 k-points) and 20 s (192 k-points) on 4 vCPUs (AMD EPYC).", "r²SCAN single point with band energies (12 atoms, 54 k-points, bands at 92 k-points): 12 s on 16 vCPUs (AMD EPYC).", "r²SCAN single point with band energies, 2 runs (12 atoms, 54 k-points): 13 s (bands at 6 k-points) and 20 s (bands at 46 k-points) on 4 vCPUs (AMD EPYC).", "HSE06 single point with band energies (12 atoms, 54 k-points, bands at 9 k-points): 37 s on 16 vCPUs (AMD EPYC).", "r²SCAN+SOC single point with band energies (12 atoms, 54 k-points, with a search for the band edges over many further k-points): 15 s on 16 vCPUs (AMD EPYC).", "r²SCAN+SOC single point with independent-particle optics (12 atoms, 72 k-points, 4,608-point k-mesh for the optics, 196 bands): 13 min on 16 vCPUs (AMD EPYC).", "r²SCAN single point with independent-particle optics (12 atoms, 72 k-points, 4,608-point k-mesh for the optics, 98 bands): 2.2 min on 16 vCPUs (AMD EPYC).", "r²SCAN single point with independent-particle optics (12 atoms, 90 k-points, 45-point k-mesh for the optics, 98 bands, k·p interpolation between the k-points): 46 s on 4 vCPUs (AMD EPYC).", "Together these used 4.4 vCPU-hours."]}}